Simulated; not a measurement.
{"formula": "CdSO4", "space_group": "Pmn2_1", "property": "orbital make-up of the electronic states", "method": {"name": "r²SCAN, with Löwdin's projections of the states", "program": "our DFT code", "known_error": "In our tests on 61 crystals, our DFT code and VASP agreed within 0.05 eV on a centre and 1 point on a share nine times in ten, but another choice of orbitals often changes a share by 10 to 60% of itself, and typically moves a centre by 0.1 eV, or by 0.3 for an early metal's d and 0.7 for a metal's p."}, "notes": ["Our DFT code projects the states on free atoms' orbitals, made orthogonal by Löwdin's method, and our own script averages over energy, so counts and shares are approximate.", "A shell's centre is the mean energy of the middle 80% of its filled states, over all its element's atoms, and its marks are the means around their 10% and 90% points. Its count includes its share of the bonds, so a formally empty shell has one too.", "What a shell has below the lowest energy that is counted, as in the 2s bands of N, O and F, is left out, so its count can be short.", "In our tests against measurement (in arXiv:1505.05245 and arXiv:2007.11150), r²SCAN put the d states of Zn and Cd 1.6 to 3.2 eV too high.", "Energies are from the valence-band top, and states are counted down to −12 eV, or −17 for Cd 4d. A shell may have gaps between its marks, so its centre is a mean and needn't be a level. Weight in a distant band can pull a mark far out, and the centre too.", "The shares of the highest filled and the lowest empty state are means over any states that are degenerate with them. Those within 0.3 eV can differ, since a flatter band nearby can outweigh that state.", "The remaining notes are on the crystal's structure and ground state.", "The gap in r²SCAN is typically 20 to 30% too narrow, by our tests."], "caution": "Some of these results are doubtful; see the notes after them.", "structure": {"cell": {"a": 6.578, "b": 4.712, "c": 4.741}, "sites": [["Cd", "2a", 0, 0.1389, 0], ["S", "2a", 0, 0.666, 0.478], ["O", "2a", 0, 0.3593, 0.4181], ["O", "2a", 0, 0.7005, 0.7879], ["O", "4b", 0.1796, 0.8066, 0.3478]], "relaxed_in": "r²SCAN", "starting_structure": "a measured one from the Crystallography Open Database"}, "values": {"filled_shells": {"Cd 4d": {"electrons_per_atom": 10.0, "centre_eV": -5.99, "lower_mark_eV": -7.2, "upper_mark_eV": -4.5}, "S 3p": {"electrons_per_atom": 1.2, "centre_eV": -6.05, "lower_mark_eV": -7.3, "upper_mark_eV": -3.6}, "O 2p": {"electrons_per_atom": 5.0, "centre_eV": -2.89, "lower_mark_eV": -7.2, "upper_mark_eV": -0.3}}, "shares_within_0.3_eV_of_the_valence_band_top_percent": {"O 2p": 96, "Cd 4d": 3, "the rest": 1}, "shares_within_0.3_eV_of_the_conduction_band_bottom_percent": {"O 2p": 4, "the rest": 96}, "shares_of_the_highest_filled_state_percent": {"O 2p": 99, "the rest": 1}, "shares_of_the_lowest_empty_state_percent": {"O 2p": 1, "the rest": 98}}, "ground_state": {"method": "r²SCAN", "program": "our DFT code", "energy_above_hull_meV_per_atom": 0, "magnetic_order": "none"}, "notes_on_the_results": {"notes": ["The rest of the states lies in shells that aren't named, such as most elements' outer s, or in no orbital, as between the atoms. At the conduction-band bottom it is so large that the named shells are a poor description. Most metals' empty p shells aren't projected on, so their neighbours' counts and shares take in part of that weight."]}, "run_times": {"this_property": ["Our DFT code, r²SCAN single point with density of states (12 atoms, 144 k-points, 1,296-point k-mesh for the density of states): 23 s on 16 vCPUs (AMD EPYC)."]}}